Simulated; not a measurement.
{"formula": "La5AuGa4", "space_group": "P4/mmm", "property": "orbital make-up of the electronic states", "method": {"name": "r²SCAN, with Löwdin's projections of the states", "program": "our DFT code", "known_error": "In our tests on 61 crystals, our DFT code and VASP agreed within 0.05 eV on a centre and 1 point on a share nine times in ten, but another choice of orbitals often changes a share by 10 to 60% of itself, and typically moves a centre by 0.1 eV, or by 0.3 for an early metal's d and 0.7 for a metal's p."}, "notes": ["Our DFT code projects the states on free atoms' orbitals, made orthogonal by Löwdin's method, and our own script averages over energy, so counts and shares are approximate.", "A shell's centre is the mean energy of the middle 80% of its filled states, over all its element's atoms, and its marks are the means around their 10% and 90% points. Its count includes its share of the bonds, so a formally empty shell has one too.", "Energies are from the Fermi level, and states are counted down to −12 eV, or −17 for La 5d, Ga 4s and Ga 4p. A shell may have gaps between its marks, so its centre is a mean and needn't be a level. Weight in a distant band can pull a mark far out, and the centre too.", "Densities of states are of both spins, and are converged to about 5%, except beside narrow peaks and in dips. Those at the Fermi level are averaged over about 0.1 eV, so beside a steep edge they take in its tail.", "The rest of the states lies in shells that aren't named, such as most elements' outer s, or in no orbital, as between the atoms. Most metals' empty p shells aren't projected on, so their neighbours' counts and shares take in part of that weight.", "The d shell of La is wide enough to take in part of the neighbours' states, so its weight in the filled states and at the Fermi level can be too high.", "The f shell of La is empty in the free atom, so its count is mixed in from other states, and its weight in the filled states and at the Fermi level depends much on the projection.", "These states are calculated without spin–orbit coupling, which would split Au 5d."], "values": {"filled_shells": {"La 5d": {"electrons_per_atom": 2.2, "centre_eV": -2.05, "lower_mark_eV": -5.8, "upper_mark_eV": -0.3}, "La 4f": {"electrons_per_atom": 0.2, "centre_eV": -1.22, "lower_mark_eV": -4.5, "upper_mark_eV": -0.2}, "Au 5d": {"electrons_per_atom": 9.6, "centre_eV": -4.79, "lower_mark_eV": -5.2, "upper_mark_eV": -4.3}, "Ga 4s": {"electrons_per_atom": 1.2, "centre_eV": -5.92, "lower_mark_eV": -6.6, "upper_mark_eV": -4.1}, "Ga 4p": {"electrons_per_atom": 1.9, "centre_eV": -1.45, "lower_mark_eV": -3.4, "upper_mark_eV": -0.4}}, "states_at_the_fermi_level_per_eV_per_atom": 0.68, "mean_states_per_eV_per_atom_in_ranges_from_the_fermi_level": {"−1.5 to 0 eV": 0.72, "−0.3 to 0 eV": 0.66, "0 to 0.3 eV": 0.63, "0 to 1.5 eV": 1.15}, "shares_at_the_fermi_level_percent": {"La 5d": 59, "Ga 4p": 23, "La 4f": 7, "Au 5d": 3, "Ga 4s": 2, "the rest": 7}, "states_at_the_fermi_level_per_eV_per_atom_of_its_element": {"La 5d": 0.8, "La 4f": 0.094, "Au 5d": 0.19, "Ga 4s": 0.037, "Ga 4p": 0.39}}, "structure": {"cell": {"a": 3.752, "c": 19.048}, "sites": [["La", "1a", 0, 0, 0], ["La", "2g", 0, 0, 0.1992], ["La", "2g", 0, 0, 0.3985], ["Au", "1d", 0.5, 0.5, 0.5], ["Ga", "2h", 0.5, 0.5, 0.0987], ["Ga", "2h", 0.5, 0.5, 0.2994]], "relaxed_in": "r²SCAN", "starting_structure": "a calculated one from the Alexandria database"}, "ground_state": {"method": "r²SCAN", "program": "our DFT code", "energy_above_hull_meV_per_atom": 72, "magnetic_order": "none"}, "notes_on_the_results": {"notes": ["Within 1.5 eV of the Fermi level the density of states, per eV and atom and averaged over about 0.1 eV, is highest (1.87) at +0.95 eV. Within 1.5 eV of the Fermi level it is lowest (0.46) at +0.40 eV."]}, "run_times": {"this_property": ["Our DFT code, r²SCAN single point with density of states (10 atoms, 300 k-points, 1,296-point k-mesh for the density of states): 28 s on 16 vCPUs (AMD EPYC)."]}}